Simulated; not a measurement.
{"film": "TiSi", "face": "TiSi(210)", "precursor": "TiCpCl3", "co_reactants": ["Si2Cl6", "H2"], "abbreviations": {"CpH": "cyclopentadiene, C5H6", "Cp": "cyclopentadienyl, C5H5"}, "about": "A calculated cycle of thermal atomic layer deposition (ALD), in growth on one face of the film itself, so it says nothing of nucleation on another material. Its values are calculated, and use a measurement only where they say so. The precursor and the process may never have been tried, and volatility wasn't calculated. * marks an adsorbed species, (g) a gas and (s) a solid. Formulas show which atoms are joined, and no multiple bonds.", "caveat": "In rev-vdW-DF2's tests of this slab with Cl, CO and an adatom, a finer k-mesh than the energies' moved an energy of adsorption by up to 0.005 eV (0.3%), a wider cell (where the site was the same) by 0.006 eV (0.4%), and more held layers by 0.03 eV (1.6%), where the percentages are of those energies' mean size.", "series": ["Thermal ALD on TiSi(210) with Si2Cl6 and then H2, in which the metal's precursor changes", "Thermal ALD on TiSi(210) from TiCpCl3, in which the co-reactant changes", "Thermal ALD from TiCpCl3 and Si2Cl6 and then H2, in which the film or its face changes"], "conditions": "TiCpCl3 at 10 Pa for 2 s, then Si2Cl6 at 100 Pa for 10 s, then H2 at 100 Pa for 10 s, each followed by 5 s in vacuum.", "method": {"slab": "The slab was cut from the crystal at rev-vdW-DF2's lattice (a = 6.520, b = 3.632, c = 4.994 Å), and is 8.2 Å thick, with its lowest 56% of atoms held and Si outermost. In rev-vdW-DF2 it had the lowest surface energy of 38 endings of 9 low-index faces that aren't polar, each in its smallest cell, at chemical potentials midway between those of the film's equilibria with its two neighbouring solids.", "dft": "Plane-wave PAW DFT in our DFT code. Each adsorbed fragment and each step was calculated alone on a slab about 11 to 14 Å wide. Learned potentials proposed poses and paths, and rev-vdW-DF2 gave the structures and the adsorbates' harmonic vibrations. r²SCAN+rVV10, optB88-vdW and RPBE are single points on those. optB88-vdW is close kin to rev-vdW-DF2, so their agreement shows little. RPBE has no dispersion, and can leave a molecule unbound on those structures, which acts as a false barrier to its landing, so its kinetics means little for bulky precursors.", "network": "The steps were listed by rule: the loss of each ligand, the scissions of small fragments, chosen transfers of H and of ligands, and the ways to volatile products. A step outside that list may be faster. A metal complex or silane that any of our cycles doses is taken only in the pose in which it lands, even where a step makes it on the face. Some have a form that is lower by 0.2 to about 2 eV, so such a step can be far too slow. A larger ligand breaks down only by the one or two routes that a rough search with the learned potential PET-MAD found easiest, and takes H in one order. That choice matters: for one Ru precursor, adding other cycles' carbon fragments cut the growth 7 to 600 times, and the precursor's own deposition thousands of times.", "rates": "Harmonic transition-state theory, on the adsorbates' own modes less a saddle's lowest, with those under 50 cm⁻¹ raised to that, and ideal gases with their full entropy. There's no tunnelling, and equivalent paths count once. Diffusion and a molecule's landing in its adsorbed state are assumed to have no barrier. An atom joins or leaves a solid, with no barrier, as a bare adatom. On a flat face a lone one usually lies well above the solid, so the last ligand may leave more easily at a real step or island. A metal atom can also do so with one of the face's O, as at a kink, and in a further run with one halogen. Either can give etching, which may or may not be real. Where DFT's layers of a compound film's own elements, or of Al or Zn, gather into islands, atoms also pass straight between those and the solids, which can speed etching as well as growth, though a step's values are a lone adatom's. Other atoms first have to leave theirs.", "simulation": "Our own mean-field rate equations, with 15 sites a nm² and nothing fitted to measurements, ran from the clean face for up to 100 cycles. Residues can go on building up for thousands, so even a growth that isn't marked as still changing may later fall, or stop. By-products never return, one with a metal, Si or B but no C or H leaves no faster than its vapour pressure in that functional allows (where it isn't also a reactant, and the calculated solids and 100 Pa of O2 can make it up; RPBE's is often many powers of ten above the others', and can give false etching), and the face keeps its structure. In a cycle, residues stay on top and block the face, and a solid that their chemical potentials favour is only noted. The precursor was also run by itself, on the steps that all its cycles on this face share, and once more with its metal's carbides, nitrides, oxides and phosphides free to grow and one atomic layer of the film within reach. Any carbon of its own can also become graphite, with no barrier, in a third such run, and in no other. In those three its own O, and its N except on a nitride, are crowded as its other fragments are. No other solid has a surface of its own, so the model can miss the growth of an oxide that ends a real window. The cycles ended sooner only where they repeated exactly, or were very slow to integrate. Any others are marked as still changing if their deposit varied by over 5% plus 0.005 atoms a nm² in the last 30, unless they swing. A swing's mean can depend on the time steps. The metal and each calculated compound of the film's two elements can grow, with no barrier to nucleation or to mixing, though a bare metal atom reaches a compound only through its pure solid, and one atomic layer of the earlier film can react in each cycle, or in the whole of a reactant's run by itself. Many windows rest on that depth. Si or B that nothing takes up stays adsorbed, so its dose limits itself by assumption. Bare foreign adatoms that are under 1e-20 a site name no solid, unless the face also holds islands of them, or bare carbon chains.", "crowding": "A fragment's binding weakens as in DFT's layers of it, or of one with the same two or more atoms other than H, and steeply beyond the densest, which a small cell can make too sharp for a large ligand. Any other, and NH3, is raised by the layer's spreading pressure times its van der Waals footprint, and if it's volatile by at most its binding. Any attraction in DFT's layers is left out, unless single atoms gather into islands. A gas with a calculated vapour pressure counts as volatile above 1e-4 Pa, a sharp switch that can itself start or stop the growth. Only this cycle's own layers lend their curves, so another cycle on this face may crowd the same fragment differently. A molecule that may lie on top of the layer takes almost no room, so one that evaporates slowly can pile up past a layer. A metal complex's saddle is raised as its reactants are, and any other by the mean of its two sides. There are no hydrogen bonds between unlike species, so NH3 and H2O are hindered too much. In 5678 of our rev-vdW-DF2 calculations of a fragment or a saddle in a layer of another, made after this rule was chosen, the mean rise was 0.52 eV, and 0.80 eV by this rule, whose mean error was 0.50 eV (77% of the rises' mean size). 40% of those layers were of O, CO, Cl or F, and 75% on pure metals. A full layer can jam, since a step's products need their whole size in it, which can give a false lack of growth. Growth can be very sensitive to those sizes: making one residue 7% smaller cut one cycle's a hundredfold, and giving fragments that differ only in H their own sizes, in place of one, moved some onsets by over 200 K, in several functionals alike. The model also assumes that H crowds only H, that bare metal atoms crowd only each other, that a co-reactant's own O, N, halogen, Si, B, Al or Zn species crowd only each other (but for O beside a halide or oxide precursor), and that all the rest crowd each other. In DFT's layers those groups do crowd each other. The assumption stands in for a real layer's defects and for reactions on top of it, so the groups' amounts can add up to more than a real face holds. One further run has a single group. Where a layer was calculated in two cells, and its lone fragment binds more strongly in the wider one than in the narrower, that gain is left out, as is any smaller repulsion."}, "checks_against_measurements": ["This model missed our pass mark against published processes (70% of each outcome right, and temperatures within 50 K, better than guessing their median and 75% in order). So did an earlier version, whose cases guided its changes. It ran at its own doses, on flat faces, and is fitted to no case, but wasn't built blind to any. Growth counted, self-limited or not, at any temperature that the paper tried, unless one foreign solid stayed favoured. The figures are rev-vdW-DF2's. Its new cases are too few for a pass. Of 6 processes that grew the metal, it grew it in 3, but all of those are just old cases with one more dose. In 6 that grew an oxide or a nitride, it grew no metal, but nothing else either. For 7 precursors, its temperatures of decomposition were a mean 219 K from the published ones (42% of the absolute temperature; +162 K with its sign), or 120 K (23%; +40 K) if their carbon can become graphite, against 85 K for guessing their median. Many of the published ones are only upper bounds, and one is disputed. On the old cases, which are no test of the changes, it grew the metal in 19 of the 24 that did (RPBE in 4, and rev-vdW-DF2 in 2 if every adsorbate crowds every other), and wrongly in 3 of the 11 that didn't. It was off by 78 K (16%; +58 K) in 18 lowest reported temperatures of growth, against 47 K for guessing, and by 267 K (50%; +255 K) in 8 of decomposition, or 126 K (24%; +37 K) with graphite, against 86 K. Temperatures outside 50 to 650 °C count as those ends, and without graphite 9 of the 15 precursors didn't decompose below 650 °C. Most of the processes that grew the metal burn the ligands of Ru, Rh or Ir, and none confirms the model's growth from a chloride, or of a silicide or an aluminide.", "The model also missed our pass mark on published processes for Co, Cu, Ni, Pt, W and four nitrides, with no silicide or aluminide among them. They were listed beforehand, but the model was then changed after runs on closely related cycles, and a few weren't calculated. In rev-vdW-DF2 it grew the metal in 13 of 15 that did (7 if every adsorbate crowds every other, and 4 in RPBE), though two of those were only a Cu precursor's own decomposition. The count stayed at 13 until more of nitrogen's steps were added, which made it 14, but that came after these results had been seen, so the gain is no test. It grew the metal in just 2 of 12 more that had been set aside as poorer tests. It grew a conducting nitride in 2 of 10 that did, and only from 450 °C. Of 28 that gave an oxide, another nitride or nothing, it wrongly grew the conductor in 11 (4 with that crowding), and nothing in 14. With O₂ or O₃ as the only co-reactant, all 12 processes of Co, Cu, Ni and W really gave oxides, but it gave the metal in 7. It was off by a mean 122 K (23% of the absolute temperature; +89 K with its sign) in 11 lowest reported temperatures of growth, most of all on the nitrides, against 79 K for guessing their median. In 11 temperatures of decomposition, many only bounds and none on Cu or Ni, it was off by 264 K (51%; +264 K), or 135 K (26%; +84 K) with graphite, against 66 K. Those figures count as 650 °C the 2 that didn't grow below that, and the 7 that didn't decompose (1 with graphite).", "Against the tabulated enthalpies of 26 whole reactions of 12 precursors (halides, carbonyls and RuO₄), for each molecule of precursor, the mean absolute error was 1.57 eV (47% of the mean size) in rev-vdW-DF2, 1.59 (47%) in r²SCAN+rVV10, 1.94 (57%) in optB88-vdW and 1.76 (52%) in RPBE. Every one was too far uphill in every method, so the methods' spread doesn't show this error. VASP repeated three of them in all but RPBE, and was a further 0.05 to 0.36 eV uphill (2% to 13% of the error). In rev-vdW-DF2, 93 differences between them of over 0.3 eV (5.1 on average) were 15% off, and 95% had the right sign. So rev-vdW-DF2 missed our pass mark (0.5 eV and 15%). For 3 that burn two precursors' ligands, the mean absolute error was 5.53 eV (8.9% of the mean size) in rev-vdW-DF2, 4.46 (7.1%) in r²SCAN+rVV10, 5.67 (9.1%) in optB88-vdW and 4.88 (7.8%) in RPBE. So rev-vdW-DF2 missed our pass mark (the same).", "Against 15 barriers of small molecules on Ru, Rh, Ir and NiAl, derived from measurements (three are those of functionals that match molecular beams, one of them RPBE), the mean absolute error was 0.41 eV (46% of the mean size) in rev-vdW-DF2, 0.50 (55%) in r²SCAN+rVV10, 0.35 (39%) in optB88-vdW and 0.16 (18%) in RPBE. On average rev-vdW-DF2 put the 7 from the gas 0.56 eV (77%) too low, the 5 splittings on the surface 0.29 eV (31%) too low and the 3 recombinations 0.28 eV (22%) too high. In rev-vdW-DF2, 29 differences between them of over 0.2 eV (0.87 on average) were 58% off, and 86% had the right sign. So rev-vdW-DF2 missed our pass mark (0.2 eV and 25%, with differences under 50% off and 85% right in sign). RPBE met it. Trends between faces are barely tested. No measured case had a halogen, a precursor or a large ligand, or was on Mo or a silicide.", "Against 9 binding energies of H, O and small molecules on Ru, Rh and Ir, derived from measurements, the mean absolute error was 0.33 eV (29% of the mean size) in rev-vdW-DF2, 0.49 (43%) in r²SCAN+rVV10, 0.33 (29%) in optB88-vdW and 0.29 (25%) in RPBE. In rev-vdW-DF2, all of them were too strong. RPBE's error is mostly that of NH₃ and two alkanes, which it binds too weakly or not at all. In rev-vdW-DF2, 7 differences between them of over 0.2 eV (0.61 on average) were 25% off, and 100% had the right sign. So rev-vdW-DF2 missed our pass mark (0.2 eV and 25%, with differences under 50% off and 85% right in sign). Trends between faces are barely tested. No measured case had a halogen, a precursor or a large ligand, or was on Mo or a compound."], "this_network": {"fragments": 79, "steps": {"with a saddle": 106, "with no saddle on their lowest proposed path": 2, "with an estimated top": 4, "dropped, since a fragment of theirs falls apart by itself": 1}, "layers": 14}, "how_steps_are_given": "Each functional's list is the reaction energy and the barrier (electronic, in eV), and log10 of the rate constant per second at 200, 300 and 400 °C. All are for the bare face, and count from reactants that lie apart, so crowding changes them. A rate is the constant times each reactant's coverage, and a landing's is for one site at its dose's pressure. The bonds and the prefactor are rev-vdW-DF2's, and the prefactor goes with the electronic barrier at 300 °C. The lists of fastest steps rank only scissions, chosen transfers and desorption, and not additions or most other reverse steps, which may be faster.", "cycle": {"simulation": "rev-vdW-DF2's at 400 °C", "outcome": "no growth of TiSi, with solid TiC favoured", "route": "A closed route for one unit of film, which doesn't run at any useful rate. It's pieced together from the commonest steps in any of that simulation's cycles, with a preference for taking up a co-reactant and for ordinary by-products.", "net": {"reaction": "TiCpCl3(g) + 1/2 Si2Cl6(g) + 7/2 H2(g) → TiSi(s) + CpH(g) + 6 HCl(g)", "electronic energy, and free energy at 200, 300 and 400 °C with each gas at 1 bar, in eV": {"rev-vdW-DF2": [5.47, 4.02, 3.72, 3.42], "r²SCAN+rVV10": [5.82, 4.37, 4.06, 3.77], "optB88-vdW": [5.94, 4.49, 4.18, 3.89], "RPBE": [4.92, 3.47, 3.16, 2.87]}, "agreement": "The functionals agree on the sign at 300 °C, where they differ by up to 1.02 eV, or 27% of its mean size.", "by_other_methods": {"about": "Enthalpy at 298 K, partly from measurement. The gases and the solid's free atoms are in each method, in Gaussians, with rev-vdW-DF2's vibrations. The atoms condense by their elements' measured enthalpies of sublimation (CRC Handbook, 2000), and a compound forms from its elements in rev-vdW-DF2. It has no spin–orbit coupling, whose lowering of a heavy atom would put deposition further downhill. No rate or simulation uses it. Against the tabulated enthalpies of 12 reductions of gaseous halides and oxides by H₂, the mean absolute error was 0.46 eV (20% of the mean size) in ωB97M-V, 0.55 (23%) in ωB97M(2) and 0.35 (15%) in CCSD(T). So ωB97M-V missed our pass mark (0.5 eV and 15%). On the 26 reactions by which the slabs' methods were checked, the mean absolute error was 0.72 eV (21% of the mean size) in ωB97M-V, 0.85 (25%) in ωB97M(2) and 0.32 (9.4%) in CCSD(T). On the 3 that burn ligands, the mean absolute error was 1.68 eV (2.7% of the mean size) in ωB97M-V, 1.68 (2.7%) in ωB97M(2) and 0.32 (2.1%) in CCSD(T) (on the 1 that gave a value). No scored case had Rh or Ir.", "enthalpy_at_25_°C_eV": {"CCSD(T)": 5.05, "ωB97M-V": 4.57, "ωB97M(2)": 5.03}}}, "doses": [{"dose": "TiCpCl3", "sum": "TiCpCl3(g) + Si* → TiSi(s) + 2/3 CHCHCHC* + 3 HCl(g) + 7/6 C2*", "steps": [{"step": "TiCpCl3(g) → TiCpCl3*", "rev-vdW-DF2": [-2.08, 0.0, 3.7, 3.7, 3.7], "r²SCAN+rVV10": [-2.08, 0.0, 3.7, 3.7, 3.7], "optB88-vdW": [-2.16, 0.0, 3.7, 3.7, 3.7], "RPBE": [-0.28, 0.0, 0.7, 0.4, 0.2]}, {"step": "TiCpCl3* → TiCpCl2* + Cl*", "rev-vdW-DF2": [-0.51, 0.13, 11.4, 11.6, 11.8], "r²SCAN+rVV10": [-0.51, 0.12, 11.5, 11.7, 11.8], "optB88-vdW": [-0.45, 0.12, 11.5, 11.7, 11.9], "RPBE": [-0.53, 0.03, 12.5, 12.5, 12.5], "bonds_at_the_saddle": "Ti–Cl 3.17 Å", "log10_prefactor": 12.7}, {"step": "TiCpCl2* → TiCpCl* + Cl*", "rev-vdW-DF2": [0.29, 0.46, 8.0, 8.9, 9.5], "r²SCAN+rVV10": [0.32, 0.43, 8.4, 9.2, 9.8], "optB88-vdW": [0.28, 0.46, 8.1, 8.9, 9.5], "RPBE": [0.08, 0.37, 9.1, 9.7, 10.2], "bonds_at_the_saddle": "Ti–Cl 3.73 Å", "log10_prefactor": 13.0}, {"step": "TiCpCl* → Ti(Cp)* + Cl*", "rev-vdW-DF2": [0.98, 1.02, 3.0, 4.9, 6.2], "r²SCAN+rVV10": [0.9, 0.9, 4.2, 6.0, 7.1], "optB88-vdW": [0.95, 0.95, 3.8, 5.6, 6.8], "RPBE": [0.79, 0.79, 5.5, 7.0, 8.1], "bonds_at_the_saddle": "Ti–Cl 3.59 Å", "log10_prefactor": 13.8}, {"step": "Ti(Cp)* → Ti(cyclo[CCHCHCHCH])* + H*", "rev-vdW-DF2": [0.2, 1.0, 3.3, 4.9, 6.0], "r²SCAN+rVV10": [0.4, 1.09, 2.4, 4.1, 5.4], "optB88-vdW": [0.31, 1.05, 2.7, 4.4, 5.6], "RPBE": [0.62, 1.11, 2.1, 3.9, 5.2], "bonds_at_the_saddle": "C–H 1.68 Å", "log10_prefactor": 13.7}, {"step": "Ti(cyclo[CCHCHCHCH])* → Ti* + cyclo[CCHCHCHCH]*", "rev-vdW-DF2": [1.26, 1.66, -5.1, -2.0, 0.2], "r²SCAN+rVV10": [1.23, 1.6, -4.5, -1.5, 0.6], "optB88-vdW": [1.22, 1.61, -4.6, -1.6, 0.5], "RPBE": [1.35, 1.77, -6.2, -2.9, -0.6], "bonds_at_the_saddle": "Ti–C 2.85 Å", "log10_prefactor": 12.6}, {"step": "cyclo[CCHCHCHCH]* → CHCHCHCHC*", "rev-vdW-DF2": [0.34, 1.72, -4.0, -0.9, 1.2], "r²SCAN+rVV10": [0.31, 1.78, -4.6, -1.4, 0.8], "optB88-vdW": [0.35, 1.73, -4.1, -1.0, 1.2], "RPBE": [0.53, 1.82, -5.0, -1.8, 0.5], "bonds_at_the_saddle": "C–C 2.02 Å", "log10_prefactor": 14.2}, {"step": "CHCHCHCHC* → CHCHCHC* + CH*", "rev-vdW-DF2": [0.0, 1.21, 1.0, 3.2, 4.7], "r²SCAN+rVV10": [-0.05, 1.23, 0.8, 3.0, 4.5], "optB88-vdW": [0.01, 1.23, 0.8, 2.9, 4.5], "RPBE": [0.06, 1.28, 0.2, 2.5, 4.1], "bonds_at_the_saddle": "C–C 2.21 Å", "log10_prefactor": 13.8}, {"step": "CHCHCHC* → CHCHC* + CH*", "times": "1/3", "rev-vdW-DF2": [0.58, 1.67, -3.8, -0.8, 1.3], "r²SCAN+rVV10": [0.54, 1.78, -5.0, -1.8, 0.5], "optB88-vdW": [0.54, 1.62, -3.3, -0.4, 1.7], "RPBE": [0.61, 1.73, -4.4, -1.3, 0.9], "bonds_at_the_saddle": "C–C 2.14 Å", "log10_prefactor": 13.9}, {"step": "CHCHC* → CHC* + CH*", "times": "1/3", "rev-vdW-DF2": [0.64, 1.4, -0.9, 1.6, 3.3], "r²SCAN+rVV10": [0.58, 1.43, -1.3, 1.3, 3.1], "optB88-vdW": [0.61, 1.38, -0.8, 1.7, 3.4], "RPBE": [0.66, 1.38, -0.8, 1.7, 3.4], "bonds_at_the_saddle": "C–C 2.10 Å", "log10_prefactor": 13.9}, {"step": "Ti* → Ti(s)", "reaction_energy_eV": {"rev-vdW-DF2": -1.12, "r²SCAN+rVV10": -0.99, "optB88-vdW": -1.12, "RPBE": -1.08}}, {"step": "Ti(s) + Si* → TiSi(s)", "reaction_energy_eV": {"rev-vdW-DF2": -1.76, "r²SCAN+rVV10": -1.96, "optB88-vdW": -1.72, "RPBE": -1.75}}, {"step": "CHC* → C2* + H*", "times": "2", "rev-vdW-DF2": [0.46, 1.13, 2.4, 4.3, 5.6], "r²SCAN+rVV10": [0.48, 1.2, 1.7, 3.7, 5.1], "optB88-vdW": [0.48, 1.19, 1.8, 3.8, 5.2], "RPBE": [0.57, 1.21, 1.5, 3.5, 5.0], "bonds_at_the_saddle": "C–H 1.52 Å", "log10_prefactor": 14.2}, {"step": "C2* → 2 C*", "times": "5/6", "note": "Its top isn't a converged saddle, but is held where a learned potential's was.", "rev-vdW-DF2": [0.84, 1.54, -2.5, 0.3, 2.2], "r²SCAN+rVV10": [1.05, 1.76, -4.9, -1.7, 0.6], "optB88-vdW": [0.7, 1.42, -1.2, 1.3, 3.1], "RPBE": [1.04, 1.62, -3.4, -0.4, 1.6], "log10_prefactor": 13.8}, {"step": "CH* + C* → CHC*", "times": "5/3", "rev-vdW-DF2": [-0.58, 0.5, 8.0, 8.8, 9.5], "r²SCAN+rVV10": [-0.63, 0.67, 6.1, 7.3, 8.2], "optB88-vdW": [-0.47, 0.52, 7.8, 8.7, 9.3], "RPBE": [-0.68, 0.53, 7.6, 8.5, 9.2], "bonds_at_the_saddle": "C–C 2.27 Å", "log10_prefactor": 13.2}, {"step": "Cl* + H* → HCl*", "times": "3", "rev-vdW-DF2": [1.24, 1.25, 0.2, 2.6, 4.3], "r²SCAN+rVV10": [1.26, 1.26, 0.0, 2.5, 4.2], "optB88-vdW": [1.28, 1.29, -0.3, 2.2, 4.0], "RPBE": [1.12, 1.13, 1.5, 3.7, 5.2], "bonds_at_the_saddle": "Cl–H 1.31 Å", "log10_prefactor": 13.6}, {"step": "HCl* → HCl(g)", "times": "3", "rev-vdW-DF2": [0.47, 0.47, 9.9, 10.6, 11.1], "r²SCAN+rVV10": [0.51, 0.51, 9.5, 10.3, 10.8], "optB88-vdW": [0.49, 0.49, 9.7, 10.5, 11.0], "RPBE": [0.07, 0.07, 13.0, 13.1, 13.1], "log10_prefactor": 14.8}]}, {"dose": "Si2Cl6", "sum": "1/2 Si2Cl6(g) → SiCl3*", "steps": [{"step": "Si2Cl6(g) → Si2Cl6*", "times": "1/2", "rev-vdW-DF2": [-0.99, 0.0, 4.7, 4.7, 4.6], "r²SCAN+rVV10": [-0.99, 0.0, 4.7, 4.7, 4.6], "optB88-vdW": [-1.11, 0.0, 4.7, 4.7, 4.6], "RPBE": [0.55, 0.55, -6.2, -4.9, -4.0]}, {"step": "Si2Cl6* → 2 SiCl3*", "times": "1/2", "note": "Its top is the highest of several saddles.", "rev-vdW-DF2": [-2.28, 0.38, 8.9, 9.6, 10.1], "r²SCAN+rVV10": [-2.06, 0.68, 5.7, 7.0, 7.8], "optB88-vdW": [-2.16, 0.39, 8.8, 9.5, 10.0], "RPBE": [-1.8, 0.71, 5.4, 6.7, 7.6], "bonds_at_the_saddle": "Si–Si 2.74 Å", "log10_prefactor": 13.0}]}, {"dose": "H2", "sum": "SiCl3* + 2/3 CHCHCHC* + 7/2 H2(g) + 7/6 C2* → CpH(g) + 3 HCl(g) + Si*", "steps": [{"step": "SiCl3* → SiCl2* + Cl*", "rev-vdW-DF2": [-0.13, 0.12, 11.6, 11.8, 12.0], "r²SCAN+rVV10": [-0.04, 0.17, 11.1, 11.4, 11.6], "optB88-vdW": [-0.14, 0.1, 11.8, 12.0, 12.1], "RPBE": [-0.04, 0.12, 11.6, 11.8, 12.0], "bonds_at_the_saddle": "Si–Cl 2.85 Å", "log10_prefactor": 12.9}, {"step": "SiCl2* → SiCl* + Cl*", "rev-vdW-DF2": [0.0, 0.14, 11.4, 11.7, 11.8], "r²SCAN+rVV10": [0.02, 0.24, 10.4, 10.8, 11.1], "optB88-vdW": [-0.06, 0.11, 11.8, 12.0, 12.1], "RPBE": [-0.08, 0.17, 11.1, 11.4, 11.6], "bonds_at_the_saddle": "Cl–Si 2.88 Å", "log10_prefactor": 12.9}, {"step": "H2(g) → H2*", "times": "7/2", "rev-vdW-DF2": [-0.38, 0.0, 5.8, 5.7, 5.7], "r²SCAN+rVV10": [-0.42, 0.0, 5.8, 5.7, 5.7], "optB88-vdW": [-0.36, 0.0, 5.8, 5.7, 5.7], "RPBE": [-0.17, 0.0, 5.1, 5.0, 5.0]}, {"step": "SiCl* → Cl* + Si*", "rev-vdW-DF2": [-0.25, 0.12, 11.6, 11.8, 12.0], "r²SCAN+rVV10": [-0.33, 0.16, 11.2, 11.5, 11.7], "optB88-vdW": [-0.25, 0.14, 11.4, 11.7, 11.8], "RPBE": [-0.32, 0.16, 11.2, 11.5, 11.7], "bonds_at_the_saddle": "Si–Cl 2.63 Å", "log10_prefactor": 12.9}, {"step": "H2* → 2 H*", "times": "7/2", "rev-vdW-DF2": [-0.11, 0.64, 7.4, 8.4, 9.1], "r²SCAN+rVV10": [-0.14, 0.65, 7.3, 8.3, 9.0], "optB88-vdW": [-0.07, 0.67, 7.1, 8.1, 8.8], "RPBE": [0.01, 0.71, 6.7, 7.8, 8.6], "bonds_at_the_saddle": "H–H 1.36 Å", "log10_prefactor": 14.0}, {"step": "C2* + H* → CHC*", "times": "7/6", "rev-vdW-DF2": [-0.46, 0.67, 6.3, 7.5, 8.4], "r²SCAN+rVV10": [-0.48, 0.72, 5.8, 7.1, 8.0], "optB88-vdW": [-0.48, 0.71, 5.9, 7.2, 8.1], "RPBE": [-0.57, 0.64, 6.6, 7.7, 8.6], "bonds_at_the_saddle": "C–H 1.52 Å", "log10_prefactor": 13.4}, {"step": "CHC* → CH* + C*", "times": "5/6", "rev-vdW-DF2": [0.58, 1.08, 2.7, 4.5, 5.9], "r²SCAN+rVV10": [0.63, 1.3, 0.2, 2.5, 4.2], "optB88-vdW": [0.47, 0.99, 3.6, 5.3, 6.5], "RPBE": [0.68, 1.21, 1.2, 3.4, 4.9], "bonds_at_the_saddle": "C–C 2.27 Å", "log10_prefactor": 14.0}, {"step": "Cl* + H* → HCl*", "times": "3", "values": "as above"}, {"step": "HCl* → HCl(g)", "times": "3", "values": "as above"}, {"step": "C* + H* → CH*", "times": "5/6", "rev-vdW-DF2": [-0.73, 0.72, 5.9, 7.2, 8.1], "r²SCAN+rVV10": [-0.9, 0.68, 6.3, 7.5, 8.4], "optB88-vdW": [-0.7, 0.8, 5.0, 6.5, 7.5], "RPBE": [-0.94, 0.58, 7.3, 8.4, 9.1], "bonds_at_the_saddle": "C–H 1.68 Å", "log10_prefactor": 13.5}, {"step": "CHC* + CH* → CHCHC*", "times": "1/3", "rev-vdW-DF2": [-0.64, 0.76, 4.7, 6.1, 7.1], "r²SCAN+rVV10": [-0.58, 0.85, 3.7, 5.3, 6.4], "optB88-vdW": [-0.61, 0.78, 4.5, 6.0, 7.0], "RPBE": [-0.66, 0.73, 5.1, 6.4, 7.4], "bonds_at_the_saddle": "C–C 2.10 Å", "log10_prefactor": 12.8}, {"step": "CHCHC* + CH* → CHCHCHC*", "times": "1/3", "rev-vdW-DF2": [-0.58, 1.09, 0.9, 3.0, 4.5], "r²SCAN+rVV10": [-0.54, 1.25, -0.7, 1.7, 3.3], "optB88-vdW": [-0.54, 1.08, 1.0, 3.1, 4.5], "RPBE": [-0.61, 1.11, 0.7, 2.8, 4.3], "bonds_at_the_saddle": "C–C 2.14 Å", "log10_prefactor": 12.6}, {"step": "CHCHCHC* + CH* → CHCHCHCHC*", "rev-vdW-DF2": [0.0, 1.21, 0.1, 2.4, 3.9], "r²SCAN+rVV10": [0.05, 1.28, -0.7, 1.7, 3.4], "optB88-vdW": [-0.01, 1.22, 0.0, 2.2, 3.8], "RPBE": [-0.06, 1.22, 0.0, 2.3, 3.9], "bonds_at_the_saddle": "C–C 2.21 Å", "log10_prefactor": 13.0}, {"step": "CHCHCHCHC* → cyclo[CCHCHCHCH]*", "rev-vdW-DF2": [-0.34, 1.39, -1.5, 1.1, 2.9], "r²SCAN+rVV10": [-0.31, 1.47, -2.4, 0.3, 2.2], "optB88-vdW": [-0.35, 1.37, -1.4, 1.2, 3.0], "RPBE": [-0.53, 1.29, -0.5, 1.9, 3.6], "bonds_at_the_saddle": "C–C 2.02 Å", "log10_prefactor": 13.2}, {"step": "cyclo[CCHCHCHCH]* + H* → (Cp)*", "rev-vdW-DF2": [0.05, 1.45, -1.5, 1.1, 3.0], "r²SCAN+rVV10": [0.07, 1.58, -2.9, 0.0, 2.0], "optB88-vdW": [-0.05, 1.52, -2.2, 0.6, 2.5], "RPBE": [-0.29, 1.44, -1.4, 1.2, 3.1], "bonds_at_the_saddle": "C–H 1.61 Å", "log10_prefactor": 13.9}, {"step": "(Cp)* + H* → CpH*", "rev-vdW-DF2": [0.67, 1.0, 1.7, 3.7, 5.0], "r²SCAN+rVV10": [0.67, 1.04, 1.2, 3.3, 4.7], "optB88-vdW": [0.71, 1.01, 1.6, 3.6, 5.0], "RPBE": [0.75, 0.92, 2.5, 4.3, 5.6], "bonds_at_the_saddle": "C–H 1.13 Å", "log10_prefactor": 12.4}, {"step": "CpH* → CpH(g)", "rev-vdW-DF2": [0.98, 0.98, 7.9, 9.6, 10.8], "r²SCAN+rVV10": [0.99, 0.99, 7.7, 9.5, 10.6], "optB88-vdW": [0.93, 0.93, 8.4, 10.0, 11.1], "RPBE": [-0.28, 0.0, 13.0, 13.1, 13.1], "log10_prefactor": 18.2}]}]}, "competing_reactions": {"fastest_steps_of_each_reactant_and_ligand": {"TiCpCl3*": [{"step": "TiCpCl3* → TiCpCl2* + Cl*", "values": "as above"}, {"step": "TiCpCl3* + Si* → TiCpCl2* + SiCl*", "note": "Its top is the highest of several saddles.", "rev-vdW-DF2": [-0.27, 0.59, 6.0, 7.1, 7.9], "r²SCAN+rVV10": [-0.18, 0.65, 5.4, 6.6, 7.5], "optB88-vdW": [-0.21, 0.63, 5.6, 6.8, 7.6], "RPBE": [-0.2, 0.55, 6.5, 7.5, 8.2], "bonds_at_the_saddle": "Ti–Cl 2.98 Å, Cl–Si 2.25 Å", "log10_prefactor": 12.3}, {"step": "TiCpCl3* → TiCl3* + (Cp)*", "note": "Its top is the highest of several saddles.", "rev-vdW-DF2": [-0.35, 0.77, 5.2, 6.6, 7.6], "r²SCAN+rVV10": [-0.28, 0.85, 4.4, 6.0, 7.0], "optB88-vdW": [-0.29, 0.79, 5.1, 6.5, 7.5], "RPBE": [-0.33, 0.88, 4.1, 5.7, 6.8], "bonds_at_the_saddle": "Ti–C 2.28 Å", "log10_prefactor": 13.4}, {"step": "TiCpCl3* → TiCpCl3(g)", "rev-vdW-DF2": [2.08, 2.08, -3.1, 0.6, 3.1], "r²SCAN+rVV10": [2.08, 2.08, -3.1, 0.5, 3.1], "optB88-vdW": [2.16, 2.16, -4.0, -0.1, 2.5], "RPBE": [0.28, 0.28, 13.0, 13.1, 13.1], "log10_prefactor": 18.9}], "Si2Cl6*": [{"step": "Si2Cl6* → SiCl2SiCl3* + Cl*", "note": "Its top is the highest of several saddles.", "rev-vdW-DF2": [-1.82, 0.07, 11.7, 11.8, 11.9], "r²SCAN+rVV10": [-1.7, 0.18, 10.5, 10.8, 11.0], "optB88-vdW": [-1.79, 0.1, 11.4, 11.5, 11.6], "RPBE": [-1.58, 0.27, 9.5, 10.0, 10.4], "bonds_at_the_saddle": "Si–Cl 2.29 Å", "log10_prefactor": 12.4}, {"step": "Si2Cl6* → 2 SiCl3*", "values": "as above"}, {"step": "Si2Cl6* → Si2Cl6(g)", "rev-vdW-DF2": [0.99, 0.99, 7.4, 9.1, 10.2], "r²SCAN+rVV10": [0.99, 0.99, 7.5, 9.1, 10.2], "optB88-vdW": [1.11, 1.11, 6.2, 8.1, 9.3], "RPBE": [-0.55, 0.0, 13.0, 13.1, 13.1], "log10_prefactor": 17.8}], "H2*": [{"step": "H2* → H2(g)", "rev-vdW-DF2": [0.38, 0.38, 11.3, 11.9, 12.2], "r²SCAN+rVV10": [0.42, 0.42, 10.9, 11.5, 12.0], "optB88-vdW": [0.36, 0.36, 11.6, 12.1, 12.4], "RPBE": [0.17, 0.17, 13.0, 13.1, 13.1], "log10_prefactor": 15.2}, {"step": "H2* → 2 H*", "values": "as above"}, {"step": "H2* + Cl* → HCl* + H*", "rev-vdW-DF2": [1.13, 1.37, -1.1, 1.2, 2.9], "r²SCAN+rVV10": [1.12, 1.4, -1.4, 1.0, 2.7], "optB88-vdW": [1.22, 1.46, -2.0, 0.5, 2.2], "RPBE": [1.14, 1.39, -1.4, 1.0, 2.7], "bonds_at_the_saddle": "H–H 1.10 Å, H–Cl 1.50 Å", "log10_prefactor": 13.3}], "(Cp)*": [{"step": "(Cp)* → cyclo[CCHCHCHCH]* + H*", "rev-vdW-DF2": [-0.05, 1.41, -0.4, 1.9, 3.5], "r²SCAN+rVV10": [-0.07, 1.51, -1.5, 1.0, 2.7], "optB88-vdW": [0.05, 1.56, -2.0, 0.5, 2.4], "RPBE": [0.29, 1.73, -3.8, -0.9, 1.1], "bonds_at_the_saddle": "C–H 1.61 Å", "log10_prefactor": 14.3}]}, "the_precursor_alone": {"about": "One dose and purge of the precursor on the clean face at 400 °C, in rev-vdW-DF2's simulation.", "gases_given_off_less_taken_up_per_nm2": {"TiCpCl3(g)": -3.3, "TiCl4(g)": 2.5, "H2(g)": 2.3, "C2H2(g)": 0.13, "HCl(g)": 0.028}, "left_on_each_nm2": {"CHCHCHC*": 3.2, "CHCHC*": 0.77, "C2*": 0.32, "Si*": 0.13, "Ti(cyclo[CCHCHCHCH])*": 0.11}, "one_of_its_routes": "TiSi(s) + TiCpCl3(g) → 1/4 Ti5Si4(s) + 3/4 TiCl4(g) + CHCHCHC* + 1/3 CHCHC* + 2/3 H2(g)", "steps": [{"step": "TiCpCl3(g) → TiCpCl3*", "values": "as above"}, {"step": "TiCpCl3* → TiCpCl2* + Cl*", "times": "1/4", "values": "as above"}, {"step": "TiCpCl3* → Ti(cyclo[CCHCHCHCH])Cl3* + H*", "times": "3/4", "rev-vdW-DF2": [-0.32, 1.13, 2.3, 4.2, 5.5], "r²SCAN+rVV10": [-0.22, 1.12, 2.5, 4.3, 5.6], "optB88-vdW": [-0.17, 1.18, 1.8, 3.7, 5.1], "RPBE": [0.26, 1.19, 1.7, 3.6, 5.0], "bonds_at_the_saddle": "C–H 1.63 Å", "log10_prefactor": 14.1}, {"step": "Ti(cyclo[CCHCHCHCH])Cl3* → TiCl3* + cyclo[CCHCHCHCH]*", "times": "3/4", "rev-vdW-DF2": [-0.08, 0.18, 10.9, 11.3, 11.5], "r²SCAN+rVV10": [-0.13, 0.18, 11.0, 11.4, 11.6], "optB88-vdW": [-0.07, 0.15, 11.3, 11.6, 11.8], "RPBE": [-0.3, 0.02, 12.7, 12.7, 12.8], "bonds_at_the_saddle": "Ti–C 3.80 Å", "log10_prefactor": 12.9}, {"step": "TiCpCl2* → TiCpCl* + Cl*", "times": "1/4", "values": "as above"}, {"step": "TiCpCl* → Ti(Cp)* + Cl*", "times": "1/4", "values": "as above"}, {"step": "Ti(Cp)* → Ti(cyclo[CCHCHCHCH])* + H*", "times": "1/4", "values": "as above"}, {"step": "Ti(cyclo[CCHCHCHCH])* → Ti* + cyclo[CCHCHCHCH]*", "times": "1/4", "values": "as above"}, {"step": "cyclo[CCHCHCHCH]* → CHCHCHCHC*", "values": "as above"}, {"step": "CHCHCHCHC* → CHCHCHC* + CH*", "values": "as above"}, {"step": "TiCl3* + Cl* → TiCl4*", "times": "3/4", "rev-vdW-DF2": [0.14, 0.43, 7.5, 8.3, 8.9], "r²SCAN+rVV10": [0.16, 0.44, 7.4, 8.2, 8.8], "optB88-vdW": [0.16, 0.42, 7.6, 8.4, 8.9], "RPBE": [0.27, 0.58, 5.9, 7.0, 7.7], "bonds_at_the_saddle": "Ti–Cl 2.88 Å", "log10_prefactor": 12.1}, {"step": "TiCl4* → TiCl4(g)", "times": "3/4", "rev-vdW-DF2": [2.41, 2.41, -7.5, -3.2, -0.2], "r²SCAN+rVV10": [2.46, 2.46, -8.0, -3.6, -0.6], "optB88-vdW": [2.43, 2.43, -7.7, -3.4, -0.4], "RPBE": [0.79, 0.79, 9.8, 11.0, 11.9], "log10_prefactor": 18.0}, {"step": "CH* → C* + H*", "times": "1/3", "rev-vdW-DF2": [0.73, 1.45, -1.3, 1.2, 3.0], "r²SCAN+rVV10": [0.9, 1.58, -2.7, 0.0, 2.0], "optB88-vdW": [0.7, 1.51, -1.9, 0.7, 2.6], "RPBE": [0.94, 1.52, -2.1, 0.6, 2.4], "bonds_at_the_saddle": "C–H 1.68 Å", "log10_prefactor": 14.0}, {"step": "CH* + C* → CHC*", "times": "1/3", "values": "as above"}, {"step": "CHC* + CH* → CHCHC*", "times": "1/3", "values": "as above"}, {"step": "2 H* → H2*", "times": "2/3", "rev-vdW-DF2": [0.11, 0.74, 6.3, 7.6, 8.5], "r²SCAN+rVV10": [0.14, 0.79, 5.8, 7.2, 8.2], "optB88-vdW": [0.07, 0.74, 6.3, 7.6, 8.6], "RPBE": [-0.01, 0.69, 6.8, 8.0, 8.9], "bonds_at_the_saddle": "H–H 1.36 Å", "log10_prefactor": 14.1}, {"step": "H2* → H2(g)", "times": "2/3", "values": "as above"}, {"step": "Ti* → Ti(s)", "times": "1/4", "values": "as above"}, {"step": "5 TiSi(s) → Ti5Si4(s) + Si*", "times": "1/5", "reaction_energy_eV": {"rev-vdW-DF2": 0.77, "r²SCAN+rVV10": 0.93, "optB88-vdW": 0.72, "RPBE": 0.78}}, {"step": "1/2 Ti(s) + Si* → 1/2 TiSi2(s)", "times": "1/2", "reaction_energy_eV": {"rev-vdW-DF2": -1.04, "r²SCAN+rVV10": -1.15, "optB88-vdW": -0.98, "RPBE": -1.05}}, {"step": "5/6 TiSi2(s) → 1/6 Ti5Si4(s) + Si*", "times": "3/10", "reaction_energy_eV": {"rev-vdW-DF2": 0.4, "r²SCAN+rVV10": 0.43, "optB88-vdW": 0.32, "RPBE": 0.41}}]}, "by_thermodynamics": {"about": "Each reactant's most favourable overall reaction by itself or with the film, whatever its rate, among the calculated solids and this network's gases, by rev-vdW-DF2's free energy at 300 °C.", "TiCpCl3": {"reaction": "19/2 TiSi(s) + TiCpCl3(g) → 19/4 TiSi2(s) + 5 TiC(s) + 3/4 TiCl4(g) + 5/2 H2(g)", "electronic energy, and free energy at 200, 300 and 400 °C with each gas at 1 bar, in eV": {"rev-vdW-DF2": [-2.34, -4.24, -4.49, -4.74], "r²SCAN+rVV10": [-2.04, -3.94, -4.19, -4.45], "optB88-vdW": [-2.19, -4.09, -4.34, -4.6], "RPBE": [-0.49, -2.38, -2.64, -2.89]}, "agreement": "The functionals agree on the sign at 300 °C, where they differ by up to 1.85 eV, or 47% of its mean size."}, "Si2Cl6": {"reaction": "5 TiSi(s) + Si2Cl6(g) → 7/2 TiSi2(s) + 3/2 TiCl4(g)", "electronic energy, and free energy at 200, 300 and 400 °C with each gas at 1 bar, in eV": {"rev-vdW-DF2": [-0.95, -1.47, -1.56, -1.65], "r²SCAN+rVV10": [-0.62, -1.13, -1.23, -1.32], "optB88-vdW": [-0.66, -1.17, -1.27, -1.36], "RPBE": [-1.03, -1.54, -1.64, -1.73]}, "agreement": "The functionals agree on the sign at 300 °C, where they differ by up to 0.41 eV, or 29% of its mean size."}, "H2": "none"}, "decomposition_in_the_gas": {"method": "Single points in Gaussian bases in our DFT code, on PBE0-D3(BJ) structures, for the single steps that a search with the learned potential OrbMol-v2 found likeliest. Saddles have transition-state theory's rates, and bonds that break without one a ceiling, from rejoining at every collision. The rates are for 10 Pa of the vapour in 100 Pa of N2, and are forward ones alone, so less is lost where the products rejoin. Surfaces, chains and routes of several steps aren't counted, and can be far faster. Against 5 measured rates of silanes' and aluminium alkyls' eliminations at high pressure, the rates were off by a mean factor of 18.1 in ωB97M-V, 19.8 in PBE0-D3(BJ) and 86.0 in r²SCAN-D4. As free-energy barriers, in ωB97M-V, 8 differences between them of over 0.2 eV (0.68 on average) were 29% off, and 100% had the right sign. So ωB97M-V missed our pass mark (tenfold, with differences under 50% off and 85% right in sign). No transition metal's rate was checked, nor the slowing at low pressure. These rates aren't in the simulation.", "TiCpCl3": {"fastest_at_400_°C": "TiCpCl3 → TiCl3 + Cp", "doubts": ["Some of these results are doubtful; see the notes after them."], "log10 of a ceiling on the calculated channels' forward rate per second at 200, 300 and 400 °C": {"ωB97M-V": [-12.3, -6.8, -3.0], "PBE0-D3(BJ)": [-13.6, -7.9, -3.9], "r²SCAN-D4": [-15.0, -9.1, -4.9], "ωB97M(2)": [-17.0, -10.7, -6.3], "CCSD(T)": [-16.8, -10.5, -6.1]}, "notes_on_the_results": {"doubts": ["ωB97M-V's energy of TiCpCl3 → TiCl3 + Cp is 40 kJ/mol below CCSD(T)'s 346 (both electronic), so the main value is unsure."]}}, "Si2Cl6": {"fastest_at_400_°C": "Si2Cl6 → SiCl4 + SiCl2", "log10 of the calculated channels' forward rate per second at 200, 300 and 400 °C": {"ωB97M-V": [-7.2, -3.5, -1.0], "PBE0-D3(BJ)": [-7.7, -3.9, -1.3], "r²SCAN-D4": [-7.7, -4.0, -1.3], "ωB97M(2)": [-8.3, -4.4, -1.7], "CCSD(T)": [-8.8, -4.8, -2.1]}}, "H2": {"fastest_at_400_°C": "H2 → 2 H", "log10 of a ceiling on the calculated channels' forward rate per second at 200, 300 and 400 °C": {"ωB97M-V": [-39.8, -31.6, -25.8], "PBE0-D3(BJ)": [-38.0, -30.1, -24.5], "r²SCAN-D4": [-39.4, -31.3, -25.6], "ωB97M(2)": [-39.8, -31.6, -25.8], "CCSD(T)": [-40.2, -31.9, -26.1]}}}}, "simulated_growth": {"about": "Simulated every 25 °C. Growth is the metal's atoms a nm² in the last cycle, and counts from 0.15. It's unlimited, as in chemical vapour deposition, if it's over 30 or if a dose of the precursor by itself still deposits over a quarter as much after 200 to 1,900 s of it, on the shared steps, which lack any traps or routes that this cycle's add. That deposit may then still be changing, by tenfold or more. What one reactant deposits otherwise is named at about that share, and etching is a net loss of the metal. Such rates assume an endless supply of gas. Self-limited growth needn't be saturated, since the cycle may clear the residues that stop a reactant by itself. A window is where growth is self-limited, the metal's share of the deposit is within 9 at.% of the film's, the precursor doesn't go on depositing with its residues, and no foreign solid is named. One is named only if it's favoured at the end of every dose (in unlimited growth, of the precursor's), among the elements and the incomplete set of compounds, nearly all binary, that were calculated. The face also has to hold over one atom a nm² of each of its foreign elements, even if only in whole ligands, so a solid may be favoured within a window too. Of several, the one that gains most for each of its atoms is named, though another may be more stable. Where the cycles swing, and no solid passes that test in all of them, one that passes it in over half of them is named. All four functionals put every checked deposition from a halide, a carbonyl or RuO4 too far uphill, by about half of its enthalpy's mean size, so a lack of growth, or etching, may be false even where they agree.", "doubt": "At 525 °C in r²SCAN+rVV10 the deposit's ratio of Si to Ti is over an eighth off 1, so some or all of it is another silicide or the metal, though it counts as TiSi. The precursor's carbon has no sink in the model's main runs, so any that stays shuts the face, and limits the growth by assumption. A lack of deposition by the precursor alone, or a window's upper end, is therefore no sign that it's stable. In the other limit, if its carbon can also become graphite with no barrier, which may be too easy, the precursor alone first goes on depositing at 350 °C in rev-vdW-DF2. Only bare C atoms and chains become graphite, so any other fragments can jam the face, and delay that by over 100 K. At 375 to 400 °C in rev-vdW-DF2; 400 °C in optB88-vdW the cycles don't settle, but swing, and their mean is given. Such swings need the model's uniform layer, and may not be real. Up to 400 °C the film is etched as TiCl4 in only some functionals (375 to 400 °C in optB88-vdW), so that may be their error. In rev-vdW-DF2 at 375 °C a dose converts or removes nearly all of the main solid in the one layer within reach, so with a deeper reach it might go on.", "rev-vdW-DF2": {"outcomes": {"50 to 75 °C": "no growth of TiSi", "100 to 175 °C": "no growth of TiSi, with solid TiC favoured", "200 to 300 °C": "no growth of TiSi, with solid C favoured", "325 to 350 °C": "no growth of TiSi, with solid TiC favoured", "375 °C": "no growth of TiSi, with solid TiC favoured; a dose converts or removes nearly all of the main solid within reach, so the amounts may depend on that assumed depth", "400 °C": "no growth of TiSi, with solid TiC favoured", "425 to 475 °C": "etching, with solid TiC favoured; a dose converts or removes nearly all of the main solid within reach, so the amounts may depend on that assumed depth", "500 °C": "etching, with solid C favoured; a dose converts or removes nearly all of the main solid within reach, so the amounts may depend on that assumed depth", "525 to 650 °C": "etching; a dose converts or removes nearly all of the main solid within reach, so the amounts may depend on that assumed depth"}, "°C": [100, 150, 200, 250, 300, 350, 400], "Ti in a cycle": [0, 0, 0, 0, 0, 0.013, 0], "Si in a cycle": [0, 0.013, 0, 0, 0, 0.013, 0], "Ti from the precursor alone, with no sink for its carbon": [0, 0, 0, 0, 0, 0, 0], "Ti from the precursor alone, if its residues can form solids, and its carbon graphite, with no barrier": [0, 0, 0, 0, 0.037, 0.47, 1.5], "still_changing_in_the_last_cycle": "150 and 325 °C", "where_the_layer_swings_from_cycle_to_cycle_so_that_the_last_ones'_mean_is_given": "375 to 425 °C", "C left in broken ligands by its first dose": [0, 0.08, 1.9, 6.8, 8.7, 14, 16], "at_400_°C_where_the_cycles_give_no_growth": {"left_on_each_nm2": {"C2*": 3.7, "Si*": 0.7}}}, "r²SCAN+rVV10": {"outcomes": {"50 °C": "no growth of TiSi, with solid TiCl3 favoured", "75 to 100 °C": "no growth of TiSi", "125 °C": "no growth of TiSi, with solid TiC favoured", "150 to 225 °C": "no growth of TiSi, with solid SiC favoured", "250 °C": "no growth of TiSi, with solid SiC favoured; a dose converts or removes nearly all of the main solid within reach, so the amounts may depend on that assumed depth", "275 to 350 °C": "no growth of TiSi, with solid SiC favoured", "375 °C": "self-limited growth, with solid SiC favoured", "400 to 450 °C": "self-limited growth, with solid TiC favoured", "475 to 525 °C": "self-limited growth", "550 to 575 °C": "etching", "600 to 650 °C": "etching; a dose converts or removes nearly all of the main solid within reach, so the amounts may depend on that assumed depth"}, "°C": [100, 150, 200, 250, 300, 350, 400], "Ti in a cycle": [0, 0, 0, 0, 0.0097, 0.12, 0.43], "Si in a cycle": [0, 0, 0, 0, 0.019, 0.23, 0.43], "Ti from the precursor alone, with no sink for its carbon": [0, 0, 0, 0, 0.0075, 0, 0], "Ti from the precursor alone, if its residues can form solids, and its carbon graphite, with no barrier": [0, 0, 0, 0, 0, 0.081, 0.84], "still_changing_in_the_last_cycle": "250 to 300 °C", "C left in broken ligands by its first dose": [0.054, 0.37, 3.9, 6.7, 7.2, 9.2, 14], "at_350_°C_where_the_cycles_give_no_growth": {"left_on_each_nm2": {"Si*": 14, "C2*": 1.1, "CHCHCHC*": 0.76, "TiCl3*": 0.13}}}, "optB88-vdW": {"outcomes": {"50 °C": "no growth of TiSi, with solid TiCl3 favoured", "75 °C": "no growth of TiSi, with solid SiC favoured", "100 to 150 °C": "no growth of TiSi, with solid TiC favoured", "175 to 225 °C": "no growth of TiSi, with solid C favoured", "250 °C": "no growth of TiSi, with solid TiC favoured", "275 °C": "no growth of TiSi, with solid C favoured", "300 to 350 °C": "no growth of TiSi, with solid TiC favoured", "375 to 425 °C": "etching, with solid TiC favoured; a dose converts or removes nearly all of the main solid within reach, so the amounts may depend on that assumed depth", "450 to 475 °C": "etching, with solid C favoured; a dose converts or removes nearly all of the main solid within reach, so the amounts may depend on that assumed depth", "500 to 650 °C": "etching; a dose converts or removes nearly all of the main solid within reach, so the amounts may depend on that assumed depth"}, "°C": [100, 150, 200, 250, 300, 350, 400], "Ti in a cycle": [0, 0, 0, 0, 0, 0, -1.0], "Si in a cycle": [0, 0, 0, 0, 0, 0, -1.0], "Ti from the precursor alone, with no sink for its carbon": [0, 0, 0, 0, 0.023, 0, 0.0075], "Ti from the precursor alone, if its residues can form solids, and its carbon graphite, with no barrier": [0, 0, 0, 0, 0.023, 0.29, 1.5], "where_the_layer_swings_from_cycle_to_cycle_so_that_the_last_ones'_mean_is_given": "400 °C", "C left in broken ligands by its first dose": [0, 0.12, 2.3, 6.8, 7.7, 11, 15], "at_350_°C_where_the_cycles_give_no_growth": {"left_on_each_nm2": {"CHCHCHC*": 1.9, "C2*": 1.6, "Si*": 0.75, "CHCHC*": 0.53}, "most_limiting_step": "HCl* → HCl(g), in the dose and purge of H2. Its barrier on the bare face is 0.49 eV. Made ten times faster both ways, it raises the growth a few cycles later from 0.001 to 0.031, the most of 41 tried that pile up no residue. Over the last 20 of 200 more cycles the mean growth is 0.032 with that haste, and 0.001 without."}}, "RPBE": {"outcomes": {"50 to 100 °C": "no growth of TiSi", "125 to 300 °C": "no growth of TiSi, with solid TiC favoured", "325 to 650 °C": "no growth of TiSi"}, "°C": [100, 150, 200, 250, 300, 350, 400], "Ti in a cycle": [0, 0, 0, 0, 0.0072, 0.016, 0.019], "Si in a cycle": [0, 0, 0, 0, 0, 0, 0], "Ti from the precursor alone, with no sink for its carbon": [0, 0, 0, 0, 0, 0.014, 0.0083], "Ti from the precursor alone, if its residues can form solids, and its carbon graphite, with no barrier": [0, 0, 0, 0, 0, 0.018, 0.024], "still_changing_in_the_last_cycle": "400 and 550 to 650 °C", "C left in broken ligands by its first dose": [0, 0, 0, 0.02, 0.17, 0.34, 0.42], "at_400_°C_where_the_cycles_give_no_growth": {"left_on_each_nm2": {}, "most_limiting_step": "None was confirmed. Making TiCl3* + Cl* → TiCl4* ten times faster both ways raises the growth a few cycles later from 0.019 to 0.073, the most of 24 tried that pile up no residue, but that gain fades. Over the last 20 of 200 more cycles the mean growth is 0.00076 with that haste, and 0.00081 without. No other step was followed so long."}}, "rev-vdW-DF2, if every adsorbate crowds every other": {"50 °C": "no growth of TiSi, with solid TiCl3 favoured", "75 °C": "no growth of TiSi", "100 to 225 °C": "no growth of TiSi, with solid TiC favoured", "250 to 350 °C": "no growth of TiSi, with solid C favoured", "375 to 425 °C": "no growth of TiSi, with solid TiC favoured", "450 to 500 °C": "self-limited growth, with solid TiC favoured", "525 °C": "self-limited growth", "550 °C": "self-limited growth; a dose converts or removes nearly all of the main solid within reach, so the amounts may depend on that assumed depth", "575 to 650 °C": "self-limited growth; a dose converts or removes nearly all of the main solid within reach, so the amounts may depend on that assumed depth; the precursor by itself deposits more if its residues can form TiC"}, "rev-vdW-DF2, if a metal atom can join or leave the film with one halogen, as at a kink": {"50 to 75 °C": "no growth of TiSi", "100 to 175 °C": "no growth of TiSi, with solid TiC favoured", "200 to 250 °C": "no growth of TiSi, with solid C favoured", "275 °C": "no growth of TiSi, with solid SiC favoured", "300 °C": "no growth of TiSi, with solid C favoured", "325 °C": "no growth of TiSi, with solid TiC favoured", "350 °C": "etching, with solid TiC favoured", "375 to 400 °C": "etching, with solid TiC favoured; a dose converts or removes nearly all of the main solid within reach, so the amounts may depend on that assumed depth", "425 to 500 °C": "etching, with solid C favoured; a dose converts or removes nearly all of the main solid within reach, so the amounts may depend on that assumed depth", "525 to 650 °C": "etching; a dose converts or removes nearly all of the main solid within reach, so the amounts may depend on that assumed depth"}}, "one_simulated_cycle": {"about": "The mean of the last 26 of the 100 cycles, which swing, of rev-vdW-DF2's simulation at 400 °C, on each nm². Only the largest amounts are given.", "doses": [{"dose": "TiCpCl3", "gases_given_off_less_taken_up": {"TiCpCl3(g)": -0.49, "TiCl4(g)": 0.37, "C2H2(g)": 0.047, "H2(g)": 0.011}, "left_after_its_purge": {"C2*": 3.2, "CHCHCHC*": 0.64, "Si*": 0.61, "CHCHC*": 0.31}, "change_in_solids": {}}, {"dose": "Si2Cl6", "gases_given_off_less_taken_up": {"SiCl2(g)": 10, "Si2Cl6(g)": -6.9, "SiHCl3(g)": 1.9, "SiCl4(g)": 1.2, "TiCl4(g)": 0.11, "HCl(g)": 0.059, "TiCpCl3(g)": 0.0084}, "left_after_its_purge": {"C2*": 4.6, "SiCl3*": 3.0, "Cl*": 0.18, "CHCHCHC*": 0.11, "CHCHC*": 0.096}, "change_in_solids": {"TiSi(s)": -6.5, "Ti5Si3(s)": 0.8, "Ti5Si4(s)": 0.49, "TiSi2(s)": -0.03}}, {"dose": "H2", "gases_given_off_less_taken_up": {"HCl(g)": 8.7, "H2(g)": -6.7, "CH4(g)": 0.64, "C2H2(g)": 0.56, "C2H4(g)": 0.21, "SiHCl3(g)": 0.21, "CpH(g)": 0.024}, "left_after_its_purge": {"C2*": 3.7, "Si*": 0.7}, "change_in_solids": {"TiSi(s)": 6.5, "Ti5Si3(s)": -0.8, "Ti5Si4(s)": -0.51, "TiSi2(s)": 0.032}}]}, "simulated_window_up_to_400_°C": {"rev-vdW-DF2": "none", "r²SCAN+rVV10": "none", "optB88-vdW": "none", "RPBE": "none", "agreement": "No functional has one.", "rev-vdW-DF2, if every adsorbate crowds every other": "none", "rev-vdW-DF2, if a metal atom can join or leave the film with one halogen, as at a kink": "none", "self-limited growth, without the window's other conditions": {"rev-vdW-DF2": "none", "r²SCAN+rVV10": "375 to 400 °C", "optB88-vdW": "none", "RPBE": "none"}}}